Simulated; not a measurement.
{"formula": "LaNiPdSnAs", "space_group": "P4/nmm", "property": "orbital make-up of the electronic states", "method": {"name": "r²SCAN, with Löwdin's projections of the states", "program": "our DFT code", "known_error": "In our tests on 61 crystals, our DFT code and VASP agreed within 0.05 eV on a centre and 1 point on a share nine times in ten, but another choice of orbitals often changes a share by 10 to 60% of itself, and typically moves a centre by 0.1 eV, or by 0.3 for an early metal's d and 0.7 for a metal's p."}, "notes": ["Our DFT code projects the states on free atoms' orbitals, made orthogonal by Löwdin's method, and our own script averages over energy, so counts and shares are approximate.", "A shell's centre is the mean energy of the middle 80% of its filled states, over all its element's atoms, and its marks are the means around their 10% and 90% points. Its count includes its share of the bonds, so a formally empty shell has one too.", "Energies are from the Fermi level, and states are counted down to −12 eV, or −17 for La 5d, Sn 5s, Sn 5p, As 4s and As 4p. A shell may have gaps between its marks, so its centre is a mean and needn't be a level. Weight in a distant band can pull a mark far out, and the centre too.", "Densities of states are of both spins, and are converged to about 5%, except beside narrow peaks and in dips. Those at the Fermi level are averaged over about 0.1 eV, so beside a steep edge they take in its tail.", "The rest of the states lies in shells that aren't named, such as most elements' outer s, or in no orbital, as between the atoms. Most metals' empty p shells aren't projected on, so their neighbours' counts and shares take in part of that weight.", "The d shell of La is wide enough to take in part of the neighbours' states, so its weight in the filled states and at the Fermi level can be too high.", "The f shell of La is empty in the free atom, so its count is mixed in from other states, and its weight in the filled states and at the Fermi level depends much on the projection.", "These states are calculated without spin–orbit coupling, which would split Sn 5p."], "structure": {"origin_choice": 2, "cell": {"a": 4.464, "c": 9.978}, "sites": [["La", "2c", 0.25, 0.25, 0.2721], ["Ni", "2c", 0.25, 0.25, 0.5926], ["Pd", "2a", 0.75, 0.25, 0], ["Sn", "2c", 0.25, 0.25, 0.852], ["As", "2b", 0.75, 0.25, 0.5]], "relaxed_in": "r²SCAN", "starting_structure": "a calculated one from the Open Quantum Materials Database"}, "values": {"filled_shells": {"La 5d": {"electrons_per_atom": 2.2, "centre_eV": -2.64, "lower_mark_eV": null, "upper_mark_eV": -0.3}, "La 4f": {"electrons_per_atom": 0.2, "centre_eV": -1.89, "lower_mark_eV": -5.1, "upper_mark_eV": -0.2}, "Ni 3d": {"electrons_per_atom": 8.9, "centre_eV": -2.06, "lower_mark_eV": -3.7, "upper_mark_eV": -1.0}, "Pd 4d": {"electrons_per_atom": 9.3, "centre_eV": -3.1, "lower_mark_eV": -4.3, "upper_mark_eV": -1.7}, "Sn 5s": {"electrons_per_atom": 1.4, "centre_eV": -7.69, "lower_mark_eV": -8.6, "upper_mark_eV": -3.2}, "Sn 5p": {"electrons_per_atom": 2.8, "centre_eV": -2.63, "lower_mark_eV": -4.6, "upper_mark_eV": -0.4}, "As 4s": {"electrons_per_atom": 1.6, "centre_eV": -11.37, "lower_mark_eV": -12.6, "upper_mark_eV": -6.4}, "As 4p": {"electrons_per_atom": 3.6, "centre_eV": -3.76, "lower_mark_eV": -6.0, "upper_mark_eV": -1.1}}, "states_at_the_fermi_level_per_eV_per_atom": 0.49, "mean_states_per_eV_per_atom_in_ranges_from_the_fermi_level": {"−1.5 to 0 eV": 0.71, "−0.3 to 0 eV": 0.7, "0 to 0.3 eV": 0.34, "0 to 1.5 eV": 0.42}, "shares_at_the_fermi_level_percent": {"Ni 3d": 24, "La 5d": 21, "Sn 5p": 20, "Pd 4d": 13, "As 4p": 11, "La 4f": 3, "As 4s": 2, "Sn 5s": 1, "the rest": 6}, "states_at_the_fermi_level_per_eV_per_atom_of_its_element": {"La 5d": 0.51, "La 4f": 0.069, "Ni 3d": 0.58, "Pd 4d": 0.31, "Sn 5s": 0.028, "Sn 5p": 0.49, "As 4s": 0.059, "As 4p": 0.26}}, "ground_state": {"method": "r²SCAN", "program": "our DFT code", "energy_above_hull_meV_per_atom": 72, "magnetic_order": "none"}, "notes_on_the_results": {"notes": ["Part of La 5d lies far down, among the s bands, which pull its lower mark down to −8.1 eV, so that isn't given as a value.", "Within 1.5 eV of the Fermi level the density of states, per eV and atom and averaged over about 0.1 eV, is highest (1.14) at −1.35 eV. Within 1.5 eV of the Fermi level it is lowest (0.31) at +0.15 eV."]}, "run_times": {"this_property": ["Our DFT code, r²SCAN single point with density of states (10 atoms, 256 k-points, 1,575-point k-mesh for the density of states): 21 s on 16 vCPUs (AMD EPYC)."]}}